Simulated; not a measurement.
{"formula": "MnCoAl5", "space_group": "P4/mmm", "property": "Bader charges", "method": {"name": "r²SCAN, with Bader's analysis of the density", "program": "our DFT code", "known_error": "In our tests on over 100 crystals, our DFT code's and VASP's mean charges of an element differed by 0.01 e in the median, and by about 0.3 e at most, in perchlorates, where our DFT code's match a calculation with all the electrons."}, "notes": ["Sites are numbered by element in the order of the structure's list, and are given only where an element's atoms differ by 0.05 e or more.", "A Bader charge is not an oxidation state: in a salt it's usually smaller, and in an alloy it also counts how the atoms share the space.", "Our own script averages the atoms' charges, and gives any maximum of the density on a bond between two like atoms of a non-metal or metalloid to those atoms.", "Electrons between the atoms, as in an electride, count as an atom's unless the density has a maximum there.", "The remaining notes are on the crystal's structure and ground state.", "r²SCAN puts the magnetic metals Cr, Fe and Co too low in energy beside many of their compounds, so one that has been made can seem unstable, most of all where that element is among its competing phases.", "r²SCAN can give a metal moments that are too large, or that the real one lacks, and can choose the wrong order."], "caution": "The crystal's structure or ground state is in some doubt; see the notes after the results.", "structure": {"cell": {"a": 4.019, "c": 6.384}, "sites": [["Mn", "1a", 0, 0, 0], ["Co", "1b", 0, 0, 0.5], ["Al", "1c", 0.5, 0.5, 0], ["Al", "4i", 0, 0.5, 0.295]], "relaxed_in": "r²SCAN", "starting_structure": "a calculated one from the Alexandria database"}, "values": {"mean_charges_e": {"Mn": -0.05, "Co": -4.03, "Al": 0.82}, "charges_of_unlike_sites_e": {"Al1": -0.64, "Al2": 1.18}, "mean_basin_volumes_Å3": {"Mn": 14.9, "Co": 29.0, "Al": 11.8}}, "ground_state": {"method": "r²SCAN", "program": "our DFT code", "energy_above_hull_meV_per_atom": 47, "magnetic_order": "ferromagnetic", "kind_of_order_is_decided_in_this_method": false}, "notes_on_the_results": {"notes": ["The remaining notes are on the crystal's structure and ground state.", "The magnetic order is undecided, since the lowest states are too close to rank with confidence."]}, "run_times": {"this_property": ["Our DFT code, r²SCAN single point with Bader charges (7 atoms, 864 k-points, spin-polarised): 61 s on 4 vCPUs (AMD EPYC)."]}}